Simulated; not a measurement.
{"film": "amorphous Al₂O₃", "guest": "Ba", "charge": "+2", "method": "Plane-wave PAW DFT in our DFT code, at Γ, in fixed periodic cells with one added atom of the guest. Many starts were proposed by a learned potential, and r²SCAN found every structure here, with a cutoff of 330 eV, coarse grids and a held total spin. Energies are single points at those structures, with a free spin and the program's search for lower electronic states, in r²SCAN, r²SCAN+rVV10 and PBEsol at 570 eV, and in HSE06 and DD-PBE0 at 510 eV. (The cutoffs are smooth, and the program's warnings quote their upper ends, 10% higher.) Another method may prefer another site, spin or path than r²SCAN's. DD-PBE0 is PBE0 with 1/ε∞ of exact exchange, here 0.36. A full shell with a wide gap was tested for a magnetic state only in r²SCAN. There is no spin–orbit coupling, and no thermal or zero-point term. A cell's highest filled and lowest empty Kohn–Sham levels are given where they lie at the guest, shifted for its images, which can put them outside the gap.", "cells": "The film is modelled by 6 periodic cells, with no surface, which were chosen from 8 for a low energy and a wide gap. First the learned potential PET-MAD-S 1.6 quenched them from the melt at a median rate of about 60 K/ps, with springs to keep hot anions from pairing. r²SCAN, in an earlier build of our DFT code, then aged each by keeping whichever of over 100 local disturbances lowered it, and r²SCAN+rVV10 relaxed it to zero stress. This record uses 4 of them.", "check_against_measurements": "This film and charge haven't been checked. In the method's main check, which it missed, singly charged ions' barriers in SiO₂ and As₂Se₃ were about a quarter too low. Six looser comparisons were from 56% too low to 31% too high, and four disputed or doubtful measurements were missed by factors of 2 to 9.", "known_errors": "Cells' barriers scatter by a median 21% of their mean. A missed chain leaves a barrier too high, and a missed site too low. Searched twice as hard from another seed, 11 barriers under 2.8 eV moved by a mean of 7% (37% at worst). Higher ones are usually too high: 11 moved by a mean of 12% (39% at worst), mostly downwards. The RPA, at r²SCAN's structures, differed from 113 full shells' barriers by a mean of 4%, and VASP's r²SCAN from 14 barriers by 1%. In cells four times as large, 9 barriers at charge +1 moved by a mean of 1.4%, and 3 other saddles weren't found again. Real films have rarer and deeper traps, and other defects, than a few small cells do.", "film_alone": {"atoms_in_a_cell": {"Al": 44, "O": 66}, "density_g_per_cm3": 3.18, "r²SCAN_permittivity_at_Γ_as_a_median_of_three_cells": {"static": 7.99, "optical": 2.79}, "gap_at_Γ_eV": {"r²SCAN": 4.46, "r²SCAN+rVV10": 4.38, "PBEsol": 3.7, "HSE06": 5.53, "DD-PBE0": 7.41}}, "definitions": "A cell's barrier is the highest top on the lowest chain of hops found that takes the guest from its lowest site to a site at least 10 Å away, and counts from the lowest site. The search, in r²SCAN, pulled the guest from the low sites in many directions, ran elastic bands between some of them, converged the saddles that mattered, and relaxed to both sides of each. The other methods were run only at the first site and r²SCAN's one or two highest tops, so they can miss their own highest. It's that atom's own barrier, with no field and no other defect. The charge is the whole cell's, and the barrier has no correction for its images. The film's strain energy is that of its atoms as they stand, with the guest taken away, over the untouched film. Its lasting change compares the last site with the first, each emptied and relaxed. Two of the film's atoms count as bonded up to 0.33 Å over their covalent radii's sum, unless both are Si, Ge, B or P and they share two or more N, O or C neighbours. A bond is listed as broken or made only if their distance also changes by over 0.5 Å, and a metal's contacts with metals, Si or Ge aren't listed.", "this_charge's_mean_energy_over_the_stablest_at_mid-gap_eV": {"r²SCAN": 0.0, "HSE06": 0.0}, "methods_spread_percent_of_r²SCAN's": 8, "methods_agree_on_the_cells'_order": true, "by_cell": {"cell 1": {"search": "4 paths that a learned potential proposed, 168 pulls and 6 bands met 70 sites and 22 converged saddles, in 8,351 force calls, of which the last 4,887 gained little or nothing.", "r²SCAN": {"lowest_site": {"film's_bonds_changed": {"broken": {"Al–O": 1}, "made": {"Al–O": 1}}, "neighbours_Å": "O 2.52, O 2.54, O 2.57, O 2.62, O 2.64, O 2.92, O 3.12", "guest's_Bader_charge_e": 1.59, "cell's_moment_μB": 0, "film's_strain_energy_eV": 2.13}, "highest_top": {"distance_from_the_lowest_site_Å": 3.7, "film's_bonds_changed_since_then": "none", "neighbours_Å": "O 2.32, O 2.34, O 2.39, O 2.42, O 2.72, O 2.73, O 3.14", "guest's_Bader_charge_e": 1.49, "cell's_moment_μB": 0, "film's_strain_energy_eV": 4.19}, "hops": [{"neighbours_at_the_top_Å": "O 2.32, O 2.34, O 2.39, O 2.42, O 2.72, O 2.73, O 3.14", "next_site_eV": 2.8, "neighbours_there_Å": "O 2.44, O 2.52, O 2.53, O 2.58, O 2.67, O 2.67, O 2.73, Al 2.89, O 2.98", "guest_moves_Å": 5.4, "film's_largest_move_Å": 0.8}, {"top_eV": 3.58, "top_is": "the highest point of a pull or a band, as no saddle converged", "neighbours_at_the_top_Å": "O 2.41, O 2.49, O 2.63, O 2.73, Al 2.75, O 2.77, O 2.83, O 2.84, O 2.86, Al 2.86, O 3.05", "next_site_eV": 2.42, "neighbours_there_Å": "O 2.48, O 2.60, O 2.62, O 2.70, O 2.71, O 2.74, O 2.76, O 2.79, Al 2.79, O 2.96, O 3.13", "guest_moves_Å": 3.6, "film's_largest_move_Å": 0.6}, {"top_eV": 3.27, "neighbours_at_the_top_Å": "O 2.49, O 2.54, O 2.63, O 2.64, O 2.74, O 2.85, O 2.92, O 2.96, O 2.96, O 3.03, O 3.28, O 3.29", "next_site_eV": 2.24, "guest_moves_Å": 0.0, "film's_largest_move_Å": 0.7, "lesser_sites_passed": 2}, {"top_eV": 4.47, "neighbours_at_the_top_Å": "O 2.45, O 2.56, O 2.69, O 2.73, O 2.74, O 2.74, O 2.76, O 2.85, O 2.85, O 3.22", "next_site_eV": 3.83, "guest_moves_Å": 0.6, "film's_largest_move_Å": 1.4}, {"top_eV": 4.43, "neighbours_at_the_top_Å": "O 2.40, O 2.52, O 2.63, O 2.65, O 2.67, O 2.73, O 2.93, O 3.19, O 3.25", "next_site_eV": 1.72, "neighbours_there_Å": "O 2.28, O 2.56, O 2.56, O 2.60, O 2.89, O 3.21, O 3.28", "guest_moves_Å": 4.5, "film's_largest_move_Å": 0.6, "lesser_sites_passed": 1}], "film's_bonds_changed_at_the_end": {"broken": {"Al–O": 2}, "made": {"Al–O": 3}}, "lasting_change_in_the_film_eV": 1.92}}, "cell 2": {"search": "7 paths that a learned potential proposed, 176 pulls and 9 bands met 101 sites and 28 converged saddles, in 9,273 force calls, of which the last 4,954 gained little or nothing.", "r²SCAN": {"lowest_site": {"film's_bonds_changed": {"broken": {"Al–O": 15}, "made": {"Al–O": 15}}, "neighbours_Å": "O 2.66, O 2.67, O 2.78, O 2.91, O 2.93, O 2.93, O 2.94, O 3.10, O 3.17, O 3.36, O 3.39", "guest's_Bader_charge_e": 1.63, "cell's_moment_μB": 0, "film's_strain_energy_eV": 1.8}, "highest_top": {"distance_from_the_lowest_site_Å": 4.7, "film's_bonds_changed_since_then": {"broken": {"Al–O": 21}, "made": {"Al–O": 17}}, "neighbours_Å": "O 2.35, O 2.42, O 2.58, O 2.64, O 2.67, O 2.80, O 3.17, O 3.22", "guest's_Bader_charge_e": 1.52, "cell's_moment_μB": 0, "film's_strain_energy_eV": 6.01}, "hops": [{"top_eV": 3.68, "top_is": "the highest point of a pull or a band, as no saddle converged", "neighbours_at_the_top_Å": "O 2.42, O 2.44, O 2.48, O 2.64, O 2.74, O 2.84, O 2.85, Al 2.96, O 3.12", "next_site_eV": 0.45, "neighbours_there_Å": "O 2.51, O 2.70, O 2.77, O 2.86, O 2.99, O 3.02, O 3.04, O 3.09, Al 3.10, O 3.31", "guest_moves_Å": 0.4, "film's_largest_move_Å": 0.6}, {"top_eV": 1.88, "neighbours_at_the_top_Å": "O 2.44, O 2.73, O 2.77, O 2.83, O 2.94, O 3.02, O 3.04, O 3.18, O 3.31", "next_site_eV": 0.18, "neighbours_there_Å": "O 2.45, O 2.77, O 2.79, O 2.80, O 2.90, O 3.05, O 3.13, O 3.26, O 3.29", "guest_moves_Å": 0.2, "film's_largest_move_Å": 1.6, "lesser_sites_passed": 1}, {"top_eV": 4.53, "neighbours_at_the_top_Å": "O 2.33, O 2.37, O 2.58, O 2.59, O 2.61, O 2.74, O 2.81, O 3.30", "next_site_eV": 3.93, "neighbours_there_Å": "O 2.36, O 2.45, O 2.49, O 2.50, O 2.64, O 2.69, O 2.69, O 3.09", "guest_moves_Å": 1.1, "film's_largest_move_Å": 3.2, "lesser_sites_passed": 2}, {"neighbours_at_the_top_Å": "O 2.35, O 2.42, O 2.58, O 2.64, O 2.67, O 2.80, O 3.17, O 3.22", "next_site_eV": 1.55, "neighbours_there_Å": "O 2.49, O 2.53, O 2.55, O 2.69, O 2.76, O 2.80", "guest_moves_Å": 6.9, "film's_largest_move_Å": 1.2, "lesser_sites_passed": 2}, {"top_eV": 6.6, "next_site_eV": 2.56, "neighbours_there_Å": "O 2.48, O 2.50, O 2.67, O 2.69, O 2.81, O 2.85, O 2.89, O 3.20, O 3.26, O 3.31", "guest_moves_Å": 1.4, "film's_largest_move_Å": 2.5, "lesser_sites_passed": 5}, {"top_eV": 4.69, "top_is": "the highest point of a pull or a band, as no saddle converged", "neighbours_at_the_top_Å": "O 2.33, O 2.46, O 2.64, O 2.67, O 2.69, O 2.88, O 3.10, O 3.10", "next_site_eV": 3.02, "neighbours_there_Å": "O 2.44, O 2.45, O 2.60, O 2.67, O 2.73, O 2.93, O 2.93, O 2.99, O 3.08, O 3.23", "guest_moves_Å": 2.5, "film's_largest_move_Å": 1.6, "lesser_sites_passed": 1}], "film's_bonds_changed_at_the_end": {"broken": {"Al–O": 26}, "made": {"Al–O": 29}}, "lasting_change_in_the_film_eV": 1.94}}, "cell 3": {"search": "5 paths that a learned potential proposed, 289 pulls and 14 bands met 157 sites and 50 converged saddles, in 14,867 force calls, of which the last 5,136 gained little or nothing.", "r²SCAN": {"lowest_site": {"film's_bonds_changed": {"broken": {"Al–O": 6}, "made": {"Al–O": 9}}, "neighbours_Å": "O 2.46, O 2.62, O 2.67, O 2.78, O 2.80, O 2.81, O 3.01, O 3.03, O 3.06, O 3.09, O 3.31", "guest's_Bader_charge_e": 1.56, "cell's_moment_μB": 0, "film's_strain_energy_eV": 1.63}, "highest_top": {"distance_from_the_lowest_site_Å": 2.2, "film's_bonds_changed_since_then": {"broken": {"Al–O": 14}, "made": {"Al–O": 11}}, "neighbours_Å": "O 2.42, O 2.45, O 2.45, O 2.54, O 2.99, O 2.99, O 3.06", "guest's_Bader_charge_e": 1.5, "cell's_moment_μB": 0, "film's_strain_energy_eV": 4.31, "atoms_within_3.6_Å_of_the_guest_xyz": "O -0.83 -0.29 -2.25; O 0.68 -2.19 -0.84; O 0.15 2.00 1.42; O -2.35 0.94 -0.20; Al 1.69 -2.19 0.88; Al -1.51 2.38 0.86; Al 0.77 0.90 2.71; O 1.83 -0.80 2.23; O 2.79 -1.07 -0.18; Al -0.03 -1.76 -2.48; O 2.26 1.15 -1.72; Al -2.20 0.72 -2.06; O -0.74 0.16 3.12; O 0.06 -2.87 1.47; Al 3.15 0.63 -0.31; O 2.80 1.63 1.13; O 1.02 3.32 -0.86"}, "hops": [{"top_eV": 2.78, "top_is": "the highest point of a pull or a band, as no saddle converged", "neighbours_at_the_top_Å": "O 2.42, O 2.56, O 2.62, O 2.62, O 2.69, O 2.71, Al 2.81, O 2.81, O 2.81, O 3.15, O 3.18", "next_site_eV": 1.72, "neighbours_there_Å": "O 2.55, O 2.58, O 2.64, O 2.66, O 2.70, O 2.73, O 2.76, O 2.94, O 3.09, O 3.13, O 3.24, O 3.27", "guest_moves_Å": 0.4, "film's_largest_move_Å": 1.5, "lesser_sites_passed": 2}, {"top_eV": 2.96, "neighbours_at_the_top_Å": "O 2.57, O 2.62, O 2.67, O 2.69, O 2.69, O 2.70, O 2.72, O 2.75, O 3.01, O 3.18, O 3.19, O 3.29", "next_site_eV": 2.25, "neighbours_there_Å": "O 2.62, O 2.64, O 2.69, O 2.69, O 2.70, O 2.71, O 2.71, O 2.76, O 3.08, O 3.26, O 3.26, O 3.27", "guest_moves_Å": 0.3, "film's_largest_move_Å": 1.9, "lesser_sites_passed": 2}, {"neighbours_at_the_top_Å": "O 2.42, O 2.45, O 2.45, O 2.54, O 2.99, O 2.99, O 3.06", "next_site_eV": 2.87, "neighbours_there_Å": "O 2.46, O 2.49, O 2.59, O 2.73, O 2.79, O 2.82, O 2.85, O 3.01, O 3.06, O 3.19, O 3.26", "guest_moves_Å": 3.4, "film's_largest_move_Å": 1.4}, {"top_eV": 4.42, "top_is": "the highest point of a pull or a band, as no saddle converged", "next_site_eV": 3.82, "neighbours_there_Å": "O 2.36, O 2.46, O 2.55, O 2.56, O 2.60, O 2.76, O 2.94, O 3.12, O 3.36", "guest_moves_Å": 2.8, "film's_largest_move_Å": 1.4, "lesser_sites_passed": 3}, {"top_eV": 4.43, "neighbours_at_the_top_Å": "O 2.36, O 2.46, O 2.51, O 2.76, O 2.80, Al 2.87, O 2.92, O 3.03, O 3.12, O 3.22", "next_site_eV": 0.73, "neighbours_there_Å": "O 2.49, O 2.53, O 2.67, O 2.73, O 2.81, O 2.88, Al 2.92, O 3.05, O 3.10, O 3.25", "guest_moves_Å": 4.4, "film's_largest_move_Å": 1.4, "lesser_sites_passed": 3}, {"top_eV": 1.6, "top_is": "a site with next to no barrier beside it", "next_site_eV": 1.19, "guest_moves_Å": 0.2, "film's_largest_move_Å": 1.2, "lesser_sites_passed": 1}], "film's_bonds_changed_at_the_end": {"broken": {"Al–O": 12}, "made": {"Al–O": 8}}, "lasting_change_in_the_film_eV": 0.79}}}, "doubts": ["Some of these results are doubtful; see the notes after them."], "notes_on_the_results": {"doubts": ["In cell 1 the guest leaves the film damaged, so a lower way probably exists, which may be a collective one.", "In cell 2 the guest leaves the film damaged, so a lower way probably exists, which may be a collective one.", "In cell 3 the guest leaves the film damaged, so a lower way probably exists, which may be a collective one.", "In cell 4 the guest leaves the film damaged, so a lower way probably exists, which may be a collective one."]}, "run_times": ["further relaxations at one charge, in r²SCAN at the searches' cutoff, in our DFT code, 4 runs (111 atoms): 372 to 819 s each on 8 vCPUs (AMD EPYC).", "a stretch of the search for hops, in r²SCAN at the searches' cutoff, in our DFT code, 4 runs (111 atoms): 2,982 to 3,141 s each on 8 vCPUs (AMD EPYC).", "searches for saddles and their ends with a learned potential, and not DFT, 10 runs (111 atoms): 276 to 884 s each on one shared H100.", "saddles from proposed paths, in r²SCAN at the searches' cutoff, in our DFT code, 4 runs (111 atoms): 2,273 to 15,021 s each on 8 vCPUs (Intel Xeon).", "a stretch of the search for hops, in r²SCAN at the searches' cutoff, in our DFT code, 5 runs (111 atoms): 3,434 to 7,313 s each on 16 vCPUs (AMD EPYC, Intel Xeon).", "single points in r²SCAN, with the search for lower states, in our DFT code, 17 runs (110 to 111 atoms): 76 to 612 s each on 8 vCPUs (AMD EPYC, AMD EPYC 9755, Intel Xeon).", "single points in r²SCAN, then r²SCAN+rVV10, then PBEsol, with the search for lower states, in our DFT code, 9 runs (111 atoms): 62 to 139 s each on 8 vCPUs (AMD EPYC, AMD EPYC 9755, Intel Xeon).", "single points in HSE06, then DD-PBE0, with the search for lower states, in our DFT code, 4 runs (111 atoms): 87 to 183 s each on 16 vCPUs (AMD EPYC, Intel Xeon, Intel Xeon 6975P-C).", "relaxations of the film with the guest taken out, in r²SCAN at the searches' cutoff, in our DFT code, 5 runs (110 atoms): 145 to 841 s each on 4 vCPUs (AMD EPYC, AMD EPYC 9755, Intel Xeon).", "single points in HSE06, then DD-PBE0, with the search for lower states, in our DFT code, 5 runs (111 atoms): 14 to 18 s each on one H100.", "bands that could complete a lower chain, in r²SCAN at the searches' cutoff, in our DFT code (111 atoms): 44 s on one H100.", "a stretch of the search for hops, in r²SCAN at the searches' cutoff, in our DFT code, 3 runs (111 atoms): 293 to 733 s each on one H100.", "saddles from proposed paths, in r²SCAN at the searches' cutoff, in our DFT code (111 atoms): 168 s on one H100."]}